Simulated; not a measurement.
{"material": "amorphous SiO₂/largely crystalline HfO₂ with an oxide layer of 50% Ba and 50% Pa", "family": "dipole layers between amorphous silica and largely crystalline hafnia", "design": {"dopant": "Ba", "codopant": "Pa", "share": 50}, "added_cations_1e14_per_cm2": {"Ba": 3.63, "Pa": 3.63}, "method": "Learned potentials made this structure. NEP89 quenched the two films, and PET-MAD relaxed them, and then, with every mass set to 25 u, melted the middle of the stack at 5000 K, held it at 3200 K for 4.5 ps, cooled it to 1400 K in 9 ps and then to 100 K, and relaxed it. r²SCAN at 500 eV (PAW, Γ point, dipole correction) then relaxed it for up to 12 steps, towards 0.12 eV/Å. Atoms tagged 0 stayed where the potentials put them, and those tagged 2 moved as one body. The undoped stacks' and crystalline oxides' values were calculated beforehand in the DFT code, with the same PAW files. A threshold shift is the vacuum step of a blank, which is the same stack with a layer of HfO₂, less this stack's.", "check_against_measurements": "This method missed its check: for six elements, differences between mean shifts were 0.32 V off, where 0.25 was allowed and predicting no change gives 0.44. That supports a large change's direction, and not its size. The other quantities are unchecked. No measured shift was compared for Ba. No measured shift was compared for Pa.", "limits": "There is no silicon channel, gate metal or fixed charge, and the layer was put at the interface by hand. The potentials have no explicit long-range electrostatics. PET-MAD's energies favour large dipoles more than r²SCAN's do, so it probably exaggerates differences between layers. The slab's free faces can set its gap. The melt's height is fixed by an assumed volume for each oxide, which the added thickness mostly repeats.", "note": "This is one small glass. Its step scatters from glass to glass by 0.6 to 1.2 V, depending on the layer, so only the mean of many is a prediction. A state's shares are as the DFT code divides it among the atoms, and another division would give other shares.", "zero_of_the_shifts": "The blank only adds HfO₂ to HfO₂, which should shift nothing, yet its vacuum step lies 0.26 ± 0.05 V from that of the stack with no layer, for an unknown cause. So the zero of these shifts is unsure by about that much, and those from the blank were mostly more negative than the measured ones.", "threshold_shift_of_all_cells_V": {"mean": -0.665, "standard_error": 0.073, "cells": 128, "mean_from_the_stack_with_no_layer": -0.401}, "r2SCAN": {"vacuum_step_hafnia_less_silica_eV": -1.044, "slab_gap_eV": 2.658, "highest_filled_state_shares": {"O": 0.92, "Si": 0.05, "Hf": 0.0, "Pa": 0.0, "Ba": 0.03}, "lowest_empty_state_shares": {"O": 0.09, "Si": 0.0, "Hf": 0.01, "Pa": 0.89, "Ba": 0.0}, "threshold_shift_V": -0.541, "largest_force_left_eV_per_angstrom": 0.439, "dopants": {"Ba": {"effective_coordination_number": 6.09, "oxygen_bond_angstrom": 2.715, "share_of_its_oxygens_on_Si": 0.6, "share_of_its_oxygens_on_Hf": 0.36}, "Pa": {"effective_coordination_number": 5.48, "oxygen_bond_angstrom": 2.194, "share_of_its_oxygens_on_Si": 0.39, "share_of_its_oxygens_on_Hf": 0.61}}, "Si_O_Si_bridges": 42, "oxygens_on_one_Si": 12, "O_O_bonds": 0}, "structure_from_the_learned_potentials": {"cell_angstrom": [10.5, 10.5, 30.0], "elements": "O O Si O O O O Si O O O Si O O O Si O Si Si O O O O O O O Si O Si Si O O O Si O O Si O Si O Si O O O O Si O O Si O Si O O O O Si O O Si O O Si Si O O Si Si O Si Si O O O Hf O Hf O Hf Hf Hf Hf Hf O O O O O Hf O O O O O O O Hf O Hf O Hf O Hf O O Hf O Hf O Hf O O O Hf O O O O Hf O O O O O Hf O Hf Hf O O O Hf O Hf O O O O Hf O Hf O O O O O O Pa O Pa O O O Pa O Ba O O Pa Ba O Ba Ba O O O O", "tags": "0111011001111001111101001101100101010000011001100000110001111011000011011112221212222212111212112221222111221211112221221212112112111111222221211111111111111111111111", "positions_angstrom": [[8.967, 6.445, 8.452], [4.502, 9.333, 14.774], [1.261, 5.652, 14.505], [4.882, 6.802, 10.036], [9.405, 0.626, 8.338], [8.495, 5.982, 13.066], [9.145, 4.993, 10.592], [9.169, 3.607, 6.583], [5.308, 5.463, 5.624], [6.134, 4.67, 14.175], [7.683, 9.655, 12.983], [4.565, 0.378, 15.33], [2.658, 10.453, 12.471], [7.286, 8.563, 8.215], [1.901, 3.538, 7.865], [3.311, 1.399, 12.744], [7.924, 10.131, 10.338], [2.082, 4.381, 9.257], [9.468, 10.284, 9.746], [2.716, 9.551, 9.951], [4.008, 9.13, 7.704], [3.675, 4.668, 9.341], [6.119, 5.39, 8.057], [0.86, 5.498, 9.125], [6.162, 0.894, 11.574], [6.67, 4.952, 11.582], [3.455, 10.267, 8.7], [6.118, 2.842, 9.862], [2.26, 9.187, 11.464], [6.698, 5.622, 6.505], [3.082, 10.198, 5.543], [10.241, 0.672, 10.788], [2.336, 0.606, 7.876], [6.918, 9.952, 11.617], [7.866, 4.524, 6.158], [3.962, 2.012, 11.408], [9.377, 0.523, 6.711], [7.292, 7.122, 6.149], [1.704, 3.716, 6.262], [3.676, 7.601, 5.409], [1.979, 0.696, 6.281], [3.315, 7.989, 11.948], [4.215, 1.354, 14.074], [3.804, 6.419, 7.589], [4.608, 0.813, 9.223], [2.429, 3.963, 12.272], [5.707, 8.919, 11.292], [8.884, 2.026, 6.259], [8.414, 7.812, 9.126], [9.402, 3.874, 8.168], [4.685, 5.792, 8.78], [0.396, 0.261, 6.134], [1.843, 3.789, 10.755], [1.402, 4.953, 13.059], [2.661, 4.949, 5.699], [9.754, 5.168, 9.073], [0.123, 4.007, 5.901], [2.775, 5.929, 15.104], [5.495, 5.092, 12.76], [0.781, 7.22, 14.389], [7.872, 7.248, 10.61], [7.172, 8.71, 6.582], [8.058, 5.883, 11.517], [3.992, 4.511, 12.414], [8.358, 9.813, 6.212], [4.127, 9.036, 6.088], [3.829, 6.07, 6.006], [2.122, 2.226, 5.705], [4.814, 7.611, 11.436], [5.236, 1.695, 10.434], [5.762, 9.239, 5.916], [9.739, 8.736, 9.302], [5.722, 9.872, 18.921], [9.082, 5.854, 20.479], [7.49, 1.872, 20.722], [3.874, 9.474, 23.056], [0.372, 5.592, 24.536], [2.121, 1.637, 24.16], [1.9, 5.714, 20.4], [7.369, 4.23, 23.066], [7.507, 3.267, 19.126], [2.122, 6.889, 24.164], [9.112, 5.64, 22.585], [7.374, 8.037, 24.591], [9.11, 0.389, 22.573], [0.372, 8.035, 24.587], [5.944, 4.515, 18.806], [0.371, 4.226, 23.062], [3.742, 9.666, 20.797], [9.155, 9.748, 19.026], [2.274, 2.682, 19.428], [5.625, 8.359, 22.776], [9.099, 7.188, 18.806], [2.121, 5.639, 22.581], [0.39, 9.752, 20.948], [7.359, 8.511, 19.174], [7.369, 2.784, 24.589], [7.371, 9.476, 23.056], [9.118, 3.113, 22.773], [0.318, 8.475, 19.291], [9.121, 8.359, 22.772], [0.37, 9.474, 23.058], [7.366, 0.342, 24.531], [7.405, 6.994, 20.639], [5.729, 5.716, 20.376], [0.246, 7.011, 20.727], [9.117, 1.639, 24.159], [5.62, 3.113, 22.775], [2.25, 0.956, 20.518], [5.623, 5.641, 22.583], [3.812, 5.064, 20.739], [1.169, 5.117, 18.513], [1.292, 0.537, 16.823], [0.319, 4.444, 20.908], [3.873, 0.34, 24.529], [2.123, 3.11, 22.77], [0.372, 2.783, 24.582], [0.393, 3.154, 19.0], [5.619, 0.39, 22.571], [3.872, 8.034, 24.587], [0.344, 1.791, 20.632], [2.122, 8.36, 22.772], [7.375, 9.731, 20.885], [5.623, 6.888, 24.169], [7.44, 4.464, 20.9], [10.135, 6.043, 17.309], [5.62, 1.635, 24.159], [1.612, 9.918, 15.149], [5.416, 7.326, 19.171], [0.364, 0.342, 24.529], [5.808, 0.759, 20.431], [3.538, 8.064, 16.916], [9.202, 0.636, 20.507], [6.099, 0.696, 15.738], [9.811, 0.392, 16.255], [4.129, 1.703, 20.619], [7.368, 5.593, 24.547], [9.12, 6.89, 24.168], [3.868, 2.782, 24.589], [3.872, 4.226, 23.063], [2.119, 0.387, 22.576], [2.326, 7.52, 19.545], [3.872, 5.592, 24.538], [1.022, 2.413, 17.188], [8.75, 2.87, 13.638], [7.912, 2.957, 16.597], [8.331, 4.336, 14.814], [9.137, 1.905, 18.764], [3.832, 8.813, 18.79], [6.306, 1.758, 18.487], [0.828, 8.749, 11.883], [1.747, 10.241, 18.691], [7.851, 0.779, 16.983], [5.334, 6.748, 12.741], [3.98, 3.23, 17.635], [0.222, 4.945, 15.545], [2.176, 2.536, 13.04], [2.64, 8.132, 14.926], [8.302, 2.536, 10.881], [0.614, 7.749, 17.349], [6.991, 7.964, 14.754], [10.213, 0.0, 13.258], [8.385, 5.965, 16.169], [3.503, 0.702, 16.565], [7.466, 9.144, 17.165], [9.154, 4.586, 18.774]]}, "structure_after_r2SCAN": {"cell_angstrom": [10.5, 10.5, 30.0], "elements": "O O Si O O O O Si O O O Si O O O Si O Si Si O O O O O O O Si O Si Si O O O Si O O Si O Si O Si O O O O Si O O Si O Si O O O O Si O O Si O O Si Si O O Si Si O Si Si O O O Hf O Hf O Hf Hf Hf Hf Hf O O O O O Hf O O O O O O O Hf O Hf O Hf O Hf O O Hf O Hf O Hf O O O Hf O O O O Hf O O O O O Hf O Hf Hf O O O Hf O Hf O O O O Hf O Hf O O O O O O Pa O Pa O O O Pa O Ba O O Pa Ba O Ba Ba O O O O", "tags": "0111011001111001111101001101100101010000011001100000110001111011000011011112221212222212111212112221222111221211112221221212112112111111222221211111111111111111111111", "positions_angstrom": [[8.967, 6.445, 8.452], [4.514, 9.457, 14.332], [1.266, 5.71, 14.309], [4.926, 6.862, 9.972], [9.405, 0.626, 8.338], [8.484, 6.092, 12.937], [9.159, 4.998, 10.579], [9.169, 3.607, 6.583], [5.308, 5.463, 5.624], [6.148, 4.682, 14.064], [7.83, 9.845, 12.909], [4.738, 0.408, 15.051], [2.973, 10.751, 12.176], [7.286, 8.563, 8.215], [1.901, 3.538, 7.865], [3.534, 1.668, 12.62], [8.04, 10.208, 10.298], [2.082, 4.389, 9.228], [9.575, 10.249, 9.702], [2.676, 9.507, 9.925], [4.008, 9.13, 7.704], [3.67, 4.693, 9.362], [6.119, 5.39, 8.057], [0.86, 5.498, 9.125], [6.236, 0.992, 11.468], [6.676, 4.898, 11.471], [3.455, 10.267, 8.7], [6.287, 2.788, 9.562], [2.5, 9.338, 11.529], [6.698, 5.622, 6.505], [3.082, 10.198, 5.543], [10.498, 0.526, 10.698], [2.336, 0.606, 7.876], [7.022, 10.073, 11.564], [7.866, 4.524, 6.158], [4.203, 2.355, 11.325], [9.377, 0.523, 6.711], [7.292, 7.122, 6.149], [1.704, 3.716, 6.262], [3.676, 7.601, 5.409], [1.979, 0.696, 6.281], [3.532, 8.126, 11.942], [4.38, 1.594, 13.988], [3.804, 6.419, 7.589], [4.608, 0.813, 9.223], [2.443, 4.116, 12.157], [5.873, 8.99, 11.216], [8.884, 2.026, 6.259], [8.414, 7.812, 9.126], [9.402, 3.874, 8.168], [4.685, 5.792, 8.78], [0.396, 0.261, 6.134], [1.829, 3.741, 10.689], [1.325, 5.114, 12.812], [2.661, 4.949, 5.699], [9.754, 5.168, 9.073], [0.123, 4.007, 5.901], [2.795, 6.175, 14.684], [5.522, 5.14, 12.666], [0.557, 7.184, 14.619], [7.832, 7.252, 10.566], [7.172, 8.71, 6.582], [8.021, 5.874, 11.425], [3.96, 4.744, 12.318], [8.358, 9.813, 6.212], [4.127, 9.036, 6.088], [3.829, 6.07, 6.006], [2.122, 2.226, 5.705], [4.978, 7.687, 11.353], [5.344, 1.785, 10.294], [5.762, 9.239, 5.916], [9.773, 8.687, 9.302], [6.133, 10.22, 18.304], [9.445, 6.196, 19.894], [7.755, 2.243, 20.172], [4.185, 9.916, 22.476], [0.684, 6.035, 23.956], [2.432, 2.08, 23.579], [2.249, 5.95, 19.768], [7.681, 4.672, 22.486], [7.767, 3.639, 18.553], [2.434, 7.332, 23.584], [9.423, 6.082, 22.004], [7.685, 8.48, 24.01], [9.421, 0.832, 21.992], [0.683, 8.478, 24.006], [6.21, 4.89, 18.226], [0.683, 4.669, 22.481], [4.194, 10.171, 20.214], [9.451, 10.151, 18.48], [2.507, 3.629, 19.118], [5.936, 8.802, 22.195], [9.527, 7.594, 18.275], [2.432, 6.081, 22.0], [0.605, 10.161, 20.429], [7.697, 8.828, 18.698], [7.681, 3.227, 24.008], [7.683, 9.918, 22.476], [9.43, 3.556, 22.192], [0.716, 8.843, 18.901], [9.432, 8.802, 22.192], [0.682, 9.917, 22.477], [7.678, 0.785, 23.95], [7.755, 7.347, 20.074], [6.048, 6.093, 19.8], [0.628, 7.337, 20.218], [9.429, 2.081, 23.578], [5.931, 3.555, 22.194], [2.578, 1.545, 19.996], [5.934, 6.084, 22.002], [4.174, 5.471, 20.25], [1.32, 5.698, 17.865], [1.395, 0.634, 16.532], [0.56, 4.835, 20.337], [4.184, 0.782, 23.949], [2.435, 3.552, 22.189], [0.683, 3.225, 24.001], [0.629, 3.626, 18.367], [5.93, 0.832, 21.99], [4.184, 8.477, 24.006], [0.662, 2.212, 19.951], [2.433, 8.802, 22.192], [7.687, 10.119, 20.336], [5.935, 7.331, 23.588], [7.736, 4.853, 20.323], [10.425, 6.678, 16.631], [5.931, 2.078, 23.579], [1.869, 10.315, 14.76], [5.733, 7.736, 18.634], [0.675, 0.784, 23.949], [6.08, 1.105, 19.85], [3.763, 8.191, 16.444], [9.482, 1.054, 19.936], [6.31, 0.628, 15.381], [9.991, 0.746, 15.852], [4.44, 2.206, 19.78], [7.68, 6.035, 23.966], [9.432, 7.332, 23.588], [4.18, 3.224, 24.008], [4.183, 4.669, 22.483], [2.43, 0.83, 21.996], [2.718, 7.889, 19.069], [4.183, 6.034, 23.958], [1.536, 2.531, 16.866], [8.875, 3.022, 13.368], [8.0, 3.172, 16.246], [8.452, 4.493, 14.592], [9.404, 2.277, 18.203], [4.154, 9.215, 18.208], [6.538, 2.088, 17.987], [1.311, 8.863, 12.479], [2.125, 10.632, 18.417], [8.026, 0.93, 16.62], [5.519, 6.796, 12.609], [4.314, 3.384, 17.172], [0.334, 4.856, 15.326], [2.33, 2.713, 12.994], [2.574, 8.366, 14.624], [8.412, 2.524, 10.686], [0.993, 8.559, 16.814], [6.975, 8.078, 14.564], [10.303, 0.415, 13.188], [8.581, 6.232, 15.809], [3.829, 0.571, 16.424], [7.876, 9.283, 16.658], [9.405, 4.923, 18.218]]}, "run_times": ["melt and quench of 2 cells with the learned potential PET-MAD, 64 runs (166 atoms): 2,533 to 7,048 s each on 4 vCPUs (AMD EPYC, Intel Xeon).", "r²SCAN relaxation, 128 runs (166 atoms): 292 to 1,799 s each on 16 vCPUs (AMD EPYC, Intel Xeon).", "HSE06 single point, 4 runs (166 atoms): 450 to 884 s each on 16 vCPUs (AMD EPYC, Intel Xeon)."]}